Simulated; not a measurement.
{"formula": "Ba2BN2F", "space_group": "Pnma", "property": "point defect", "of": {"defect": "B vacancy"}, "method": {"name": "r²SCAN supercell at one k-point, searched from several starting structures in PBEsol, corrected for its size, and set against HSE06's band edges", "program": "VASP 6.6.1, with our DFT code for the band edges and the permittivity, and pydefect 0.10.1 for the correction"}, "notes": ["Charges from +3 to −3 were calculated, in a supercell of 72 atoms whose images lie 10.5 Å apart. There, at one mean-value k-point, away from Γ, VASP relaxed 33 defect structures with PBEsol, and then, with r²SCAN, the best at each charge that the defect held. A relaxation stops, often at its first step in the second functional, once it is predicted to gain under 4 meV more in the first or 8 meV in the second, and that gain is counted. One that runs out of steps may have up to 50 meV left. The size correction (after Kumagai and Oba) uses a static permittivity of 12.8 to 13.0 by axis.", "The remaining notes are on the crystal's structure and ground state.", "The gap in r²SCAN is typically 20 to 30% too narrow, by our tests."], "values": {"host_band_gap_eV": 3.69, "stable_charges": [3, 2, 1, 0, -1, -2, -3], "transition_levels": [{"charges": "+3/+2", "above_valence_band_eV": 0.13, "below_conduction_band_eV": 3.56}, {"charges": "+2/+1", "above_valence_band_eV": 1.04, "below_conduction_band_eV": 2.65}, {"charges": "+1/0", "above_valence_band_eV": 2.37, "below_conduction_band_eV": 1.32}, {"charges": "0/-1", "above_valence_band_eV": 2.58, "below_conduction_band_eV": 1.11}, {"charges": "-1/-2", "above_valence_band_eV": 3.55, "below_conduction_band_eV": 0.14}, {"charges": "-2/-3", "above_valence_band_eV": 3.59, "below_conduction_band_eV": 0.1}], "formation_energy_with_fermi_level_at_valence_band_top_eV": {"+3": -2.34, "+2": -2.21, "+1": -1.17, "0": 1.2, "-1": 3.78, "-2": 7.33, "-3": 10.92}, "formation_energy_with_fermi_level_in_mid_gap_eV": 0.67, "growth_for_these_energies": {"favours_the_defect": "most", "chemical_potentials_from_elements_at_0_K_eV": {"B": -2.91}, "in_equilibrium_with": ["N₂ gas at 1000 K and 1 bar", "solid BaF₂ from the Materials Project", "solid Ba₁₂N₇ from our own calculations"]}, "opposite_growth": {"chemical_potentials_from_elements_at_0_K_eV": {"B": -0.53}, "in_equilibrium_with": ["solid BaF₂ from the Materials Project", "solid BaB₆ from the Materials Project", "solid BN from the Materials Project"], "adds_to_formation_energy_eV": 2.38}, "unpaired_electrons": {"+3": 0, "+2": 1, "+1": 2, "0": 1, "-1": 0, "-2": 1, "-3": 0}, "capture_of_a_carrier": {"charge_before": 0, "captures": "hole", "zero_phonon_line_eV": 2.37, "relaxation_energy_eV": 0.72, "mean_phonon_energy_meV": 38, "huang_rhys_factor": 19.1, "classical_barrier_to_nonradiative_capture_eV": 0.94, "emission_peak_if_radiative_eV": 1.65, "emission_width_at_300_K_eV": 0.49}}, "structure": {"cell": {"a": 10.607, "b": 4.192, "c": 10.536}, "sites": [["Ba", "4c", 0.0287, 0.25, 0.1654], ["Ba", "4c", 0.1777, 0.25, 0.5144], ["B", "4c", 0.2226, 0.25, 0.8299], ["N", "4c", 0.1422, 0.25, 0.9293], ["N", "4c", 0.3111, 0.25, 0.7397], ["F", "4c", 0.4495, 0.25, 0.0949]], "relaxed_in": "r²SCAN", "starting_structure": "a guess, made by putting other elements into another crystal's structure, and relaxing or resizing it with learned potentials"}, "ground_state": {"method": "r²SCAN", "program": "our DFT code", "energy_above_hull_meV_per_atom": 0, "magnetic_order": "none"}, "notes_on_the_results": {"notes": ["Aligned by the mean electrostatic potential, HSE06's valence-band top lies 0.48 eV below r²SCAN's, and its conduction-band bottom 0.32 eV above r²SCAN's, whose gap is 2.89 eV with the supercell's settings. Unless it is said below, a deep level stays put while those edges move, so its depth changes by that edge's shift.", "At a charge of −3, its 2 nearest N (at first 1.34 Å away) move about 0.4 Å outwards. At a charge of −2, with one unpaired electron and 67% of the atoms' spin on three Ba, one N atom nearby moves 1.8 Å, into the empty site, and then has 1 N at 1.34 Å. At a charge of −1, one N atom nearby moves 1.7 Å, into the empty site, and then has 1 N at 1.33 Å. At a charge of 0, with one unpaired electron and 82% of the atoms' spin on two N, one N atom nearby moves 1.7 Å, into the empty site, and then has 1 N at 1.27 Å. At a charge of +1, with two unpaired electrons and 84% of the atoms' spin on two N, one N atom nearby moves 1.5 Å, into the empty site, and then has 1 N at 1.26 Å.", "At a charge of 0 the defect can capture a hole from the valence-band top, which frees 2.37 eV. The atoms then move, by 4.4 amu^½ Å in mass-weighted distance, and give 0.72 eV to phonons, so the emission peaks at 1.65 eV. Of that relaxation, 0.33 eV is the correction for the cell's size, mostly for the ions' polarisation beyond it. The motion and its forces are only those within the cell. By the forces that set off that motion, the phonons' mean energy is 38 meV, and so the Huang–Rhys factor is 19. That makes the band 0.39 eV wide at half its height in the cold, and 0.49 eV at 300 K. The two states' parabolas cross 0.94 eV up, which is the classical barrier to capture without light. Any error in HSE06's gap passes into these energies. Stiff modes rule the phonons' mean energy, so the Huang–Rhys factor is a lower bound. The hole is taken from its band's edge, though by this method it first traps itself in this crystal, by 0.30 eV, which would lower the zero-phonon line by as much. In our tests in GaN, this method's emission peaks were 0.15 to 0.9 eV too low.", "At a charge of −1 or above, the vacancy's holes can bond the anions around it in many ways. So further starting structures brought those anions together, or moved one towards the empty site. The most promising new structures, if any, were also relaxed in r²SCAN, and count where it finds them clearly lower. A still lower one isn't ruled out. That near the valence-band top, and at so high a charge, (+3/+2) may not lie in the gap at all, given the error of the correction for the cell's size. That near the conduction-band bottom, and at so high a charge, (−1/−2) and (−2/−3) may not lie in the gap at all, given the error of the correction for the cell's size.", "F₂ and N₂ are taken as no richer than at 1000 K and 1 bar, and all else is at 0 K. With the Fermi level less than 1.17 eV above the valence-band top, or less than 0.05 eV below the conduction-band bottom, its energy is below zero, so it would form until it had pushed the Fermi level back.", "The level (+3/+2) lies inside r²SCAN's own valence band, and would leave the gap if it moved with that edge to HSE06's. The level (−1/−2) lies inside r²SCAN's own conduction band, and would leave the gap if it moved with that edge to HSE06's. The level (−2/−3) lies inside r²SCAN's own conduction band, and would leave the gap if it moved with that edge to HSE06's. By this method, the last hole at a charge of +3 is bound hardly more deeply, if at all, than one that traps itself in the perfect crystal, which gains 0.30 eV with its self-interaction avoided. So it may belong or pass to the host, and that charge may not be stable. The charges 0 and −2 are stable by 0.11 eV at most, which is within this method's error, so they may not all be stable. Its structure at a charge of +3 and +2 isn't described here, and may differ by bonds that are broken or made. Each charge's spin was chosen at a k-point that splits degenerate levels, and in PBEsol unless another came close there, so a higher one may be the true one. Only the nearest neighbours are listed, so longer bonds may be left out. HSE06 often makes so wide a gap too narrow, by a few tenths of an eV or, in the widest, by over 2 eV, so levels may lie further from one edge or both than is given, and one just inside the true gap may be missed. The edges' error also passes into the formation energies of charged states, and of those with a shallow or localised carrier."], "on_the_method": {"known_error": "This sort of defect wasn't checked systematically, but donors' levels deeper than 0.1 eV were 0.4 eV from measured ones on average, and anion vacancies' 0.6 eV; formation energies were 0.5 eV off for Schottky and Frenkel pairs, nearly all in halides, and a like calculation of neutral oxygen vacancies was 0.8 eV off."}}, "run_times": {"this_property": ["Our DFT code, r²SCAN single point (24 atoms, 24 k-points): 17 s on 4 vCPUs (AMD EPYC).", "Our DFT code, HSE06 single point with band energies (24 atoms, 32 k-points, bands at 1 k-point): 1.7 min on 32 vCPUs (AMD EPYC).", "Our DFT code, r²SCAN single point with band energies (24 atoms, 63 k-points, bands at 4 k-points): 26 s on 4 vCPUs (AMD EPYC).", "Our DFT code, r²SCAN DFPT Γ-point phonons, permittivity and Born charges with their ground state (24 atoms, 32 k-points, further k-points of its own for the field's response): 66 s on 16 vCPUs (AMD EPYC).", "pydefect, finite-size charge corrections, 37 runs: 2 to 4 s each on 4 vCPUs (AMD EPYC), summing to 83 s.", "Its runs, timed or not, include those on the perfect crystal, and any on an element, but not those behind its hull of competing phases."]}}